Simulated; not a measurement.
{"formula": "CsRhH4", "space_group": "C2/c", "property": "band gap", "method": {"name": "HSE06, without phonons or spin–orbit coupling, but for the values that name the coupling", "program": "dft", "known_error": "In our tests on 13 compounds of Ru, Rh or Os without moments, to which it gave under 2.3 eV, HSE06's gap was always wider than the measured one, by 0.35 eV on average."}, "notes": ["HSE06's band edges were sought on its k-mesh, at points where the ground state's bands lie at or near their edges, and where its own levels pointed to a narrower gap. So a place that symmetry doesn't fix is usually taken from those bands, and is only rough.", "Coordinates of k are in the reciprocal axes of the conventional cell."], "values": {"band_gap_eV": 2.33, "gap_type": "direct", "valence_top_at": "near k = (0.34, 0.97, 0.37)", "conduction_bottom_at": "near k = (0.34, 0.97, 0.37)", "least_direct_gap_eV": 2.33, "band_gap_with_spin_orbit_eV": 2.32}, "structure": {"cell": {"a": 6.398, "b": 12.869, "c": 4.91, "beta": 94.78}, "sites": [["Cs", "4e", 0, 0.1445, 0.25], ["Rh", "4e", 0, 0.4534, 0.25], ["H", "8f", 0.1117, 0.3631, 0.4163], ["H", "8f", 0.1549, 0.4518, 0.9861]], "relaxed_in": "r²SCAN", "starting_structure": "a calculated one from the Alexandria database"}, "ground_state": {"method": "r²SCAN", "program": "dft", "energy_above_hull_meV_per_atom": 47, "band_gap_eV": 1.3, "magnetic_order": "none"}, "notes_on_the_results": {"notes": ["The gap with spin–orbit coupling is HSE06's, less the 0.01 eV that the coupling takes from the gap in r²SCAN on this structure."]}, "run_times": {"this_property": ["HSE06 single point with band energies (12 atoms, 90 k-points, bands at 5 k-points): 14 s on 16 vCPUs (Intel Xeon).", "r²SCAN+SOC single point with band energies (12 atoms, 45 k-points, with a search for the band edges over many further k-points): 9 s on 16 vCPUs (Intel Xeon).", "Together these used 6.1 vCPU-minutes.", "Of these, the runs added for a study of the band edges with spin–orbit coupling (methods run: r²SCAN+SOC) used 2.4 vCPU-minutes.", "A calculation may also rest on runs that weren't added for it."]}}